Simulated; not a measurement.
{"formula": "TaNb2Tc3", "space_group": "P4/mmm", "property": "electric field gradients and quadrupole couplings", "method": {"name": "r²SCAN", "program": "dft", "known_error": "In our tests on 74 crystals, 83 quadrupole couplings of various elements lay typically 10% from the measured ones, and within 25% four times in five, though small ones can be far off."}, "notes": ["Spin–orbit coupling is left out, which can move the gradients at and beside Ta. In our tests it moved some heavy elements' by next to nothing, and Bi's in Bi₂Se₃ by over half."], "caution": "Some of these results are doubtful; see the notes after them.", "values": {"sites": null}, "structure": {"cell": {"a": 3.174, "c": 9.52}, "sites": [["Ta", "1a", 0, 0, 0], ["Nb", "2g", 0, 0, 0.3334], ["Tc", "1d", 0.5, 0.5, 0.5], ["Tc", "2h", 0.5, 0.5, 0.1663]], "relaxed_in": "r²SCAN", "starting_structure": "a calculated one from the Open Quantum Materials Database"}, "ground_state": {"method": "r²SCAN", "program": "dft", "energy_above_hull_meV_per_atom": 1, "magnetic_order": "none"}, "notes_on_the_results": {"notes": ["The gradients are for atoms at rest. Vzz is the tensor's principal value of largest size, in 10²¹ V/m², and η its asymmetry. C_Q is the size of eQVzz/h, for ⁹³Nb, which has spin 9/2 and Q = −320 mb (Stone, IAEA, INDC(NDS)-0833, 2021). A site's number counts its element's sites in the structure's order. None is given as a value, since a gradient at Nb didn't settle.", "The gradient at Nb didn't settle, since its Vzz of about +0.07 changes by 0.10 on a coarser mesh of k-points.", "Vzz at other sites: Ta −0.51, Tc1 −0.29, Tc2 +0.10. Vzz at Ta and Tc is unsure, since it changes much with the k-points.", "At another element's site that isn't called unsure, a coarser mesh of k-points may change the gradient by up to a quarter, or by 0.04 × 10²¹ V/m² where it is small."]}, "run_times": {"this_property": ["r²SCAN single point with electric field gradients (6 atoms, 3,888 k-points): 16 s on 16 vCPUs (Intel Xeon).", "r²SCAN single point with electric field gradients (6 atoms, 1,960 k-points): 57 s on 4 vCPUs (Intel Xeon).", "Together these used 8.1 vCPU-minutes."]}}